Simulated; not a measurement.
{"material": "amorphous Hf₅₅La₃₇Si₈ oxide", "family": "amorphous high-κ oxides", "design": {"base": "Hf", "second": "La", "second_percent": 37, "third": "Si", "third_percent": 8, "fourth": null, "fourth_percent": 0, "nitrogen": 0}, "nominal_atomic_percent": {"Hf": 19.54, "La": 13.14, "O": 64.48, "Si": 2.84}, "method": "One cell of this glass, which learned potentials quenched from the melt and DFT then relaxed. One cell's values scatter about the glass's. Springs kept the hot anions from pairing. So fast a quench leaves more disorder than a real glass has, and the composition may really crystallise or unmix. VASP then calculated the cells in r²SCAN+rVV10 at one k-point, without spin. A cell counts as relaxed if no force is over 0.15 eV/Å. A learned potential proposes how the ions follow a strain or a field, and directions in which it slides are pinned. That can leave one cell's modulus a fifth too high. The moduli are Voigt's averages, an upper bound. Neighbours are counted within 1.32 times the cation's usual distance to its three nearest anions, and their means are over the cations. The mean bond length averages each kind of bond's median. The formation energy is from the elements' crystals and molecules, whose runs had their own cutoff and k-meshes, with no correction. The electrons' responses are plain r²SCAN's. The spectrum is of independent electrons on a finer mesh, with the empty bands raised by HSE06's shift. Tauc's line is fitted where α is 30,000 to 200,000 per cm, and no gap is given where it ends well below the cells' lowest transitions. The index is at 633 nm, from ε∞ in a finite field, with that spectrum's dispersion.", "check_against_measurements": {"summary": "Against measurements on dense films and bulk glasses of oxides and oxynitrides, this method's mean error, and its root-mean-square error in a change, were: density 1% low and 5% (45 cases); Young's modulus 18% low and 21% (29 cases); index 1% high and 3% (34 cases); dielectric constant κ 3% low and 37% (76 cases); Tauc gap 13% low and 23% (31 cases, and 1 with no value). Over amorphous materials of all sorts, they were 1% high and 2% for 50 bond lengths, and 1% high and 13% for 53 coordination numbers. No formation energy or thermal conductivity was compared.", "properties": {"density": {"bar": "met", "least_change_taken_as_resolved": "12%"}, "Young's modulus": {"bar": "missed, with an error in a change of 21% (23% among films), against a bar of 11% and 64% for predicting no change", "least_change_taken_as_resolved": "26%"}, "refractive index": {"bar": "missed, with an error in a change of 4.1% among films, against a bar of 3.5% and 19% for predicting no change", "least_change_taken_as_resolved": "7%"}, "dielectric constant κ": {"bar": "missed, with an error in a change of 37% (45% among films), against a bar of 15% and 90% for predicting no change", "least_change_taken_as_resolved": "57%"}, "Tauc gap": {"bar": "missed, with an error in a change of 23%, against a bar of 9% and 39% for predicting no change", "least_change_taken_as_resolved": "26%"}, "mean bond length": {"bar": "missed, with an error in a change of 2.7% among films, against a bar of 2% and 22% for predicting no change", "least_change_taken_as_resolved": "4%"}, "mean coordination number": {"bar": "missed, with an error in a change of 13% (15% among films), against a bar of 10% and 69% for predicting no change", "least_change_taken_as_resolved": "17%"}}}, "known_limit": "In the comparison with measurements, five of nine films with much La or Zr had a calculated κ of 1.6 to 1.8 times the measured one, though two of LaLuO₃ had a third too little. So a rise in κ that comes from adding either may not be real.", "atoms_in_the_cell": {"Hf": 19, "La": 12, "O": 62, "Si": 3}, "density_g_per_cm3": 7.562, "youngs_modulus_gpa": 102.311, "mean_coordination": 6.412, "mean_bond_length_angstrom": 2.253, "formation_energy_ev_per_atom": -3.69, "bulk_modulus_gpa": 90.847, "shear_modulus_gpa": 38.982, "failures": [], "structure_from_the_learned_potential": {"cubic_cell_side_angstrom": 11.104, "positions_angstrom": {"Hf": [[9.318, 2.231, 2.283], [2.795, 8.062, 10.107], [3.405, 3.117, 3.848], [5.784, 9.345, 5.187], [6.527, 2.002, 1.018], [4.191, 7.185, 2.629], [9.587, 1.251, 10.221], [3.193, 9.432, 7.265], [1.057, 4.143, 5.938], [6.566, 1.819, 4.074], [0.286, 5.114, 2.926], [9.953, 7.632, 3.905], [4.167, 2.346, 9.912], [0.817, 1.915, 8.39], [9.569, 1.952, 5.996], [8.044, 7.326, 7.382], [2.205, 7.224, 5.216], [2.65, 5.084, 8.597], [1.265, 8.83, 1.894]], "La": [[7.563, 5.753, 2.252], [1.371, 1.81, 1.02], [4.175, 10.906, 2.187], [5.241, 5.637, 5.661], [1.055, 11.06, 4.784], [4.423, 1.569, 6.692], [9.424, 4.432, 8.32], [10.878, 6.287, 10.998], [10.603, 9.203, 8.985], [6.259, 10.272, 9.214], [8.193, 9.872, 1.486], [5.823, 5.387, 9.678]], "O": [[10.096, 1.716, 4.033], [7.544, 3.287, 2.644], [2.437, 8.061, 3.364], [3.964, 6.611, 9.165], [8.19, 5.79, 10.756], [1.754, 10.739, 2.036], [0.51, 6.125, 4.809], [1.73, 8.811, 8.538], [2.742, 1.957, 8.561], [0.873, 4.058, 8.053], [6.662, 7.589, 5.936], [9.754, 6.762, 8.347], [8.566, 10.667, 10.184], [4.028, 8.025, 5.919], [2.674, 0.079, 6.579], [9.441, 8.242, 5.834], [4.076, 9.37, 9.233], [10.023, 3.958, 6.156], [5.155, 2.007, 2.495], [1.543, 6.348, 9.702], [5.395, 0.262, 4.538], [3.424, 1.18, 0.206], [0.585, 1.987, 6.352], [2.914, 3.314, 5.855], [7.72, 0.822, 2.576], [2.926, 4.085, 10.517], [2.831, 1.279, 3.783], [11.074, 7.092, 2.159], [7.331, 5.427, 7.627], [3.037, 3.491, 1.884], [10.928, 9.337, 3.377], [7.611, 2.024, 5.762], [6.142, 0.09, 0.537], [8.344, 2.434, 0.181], [5.099, 8.914, 3.289], [3.427, 5.825, 4.059], [9.289, 8.16, 10.866], [8.258, 9.48, 7.604], [0.125, 2.647, 10.211], [3.282, 8.43, 1.014], [5.451, 1.293, 8.822], [9.53, 2.044, 8.191], [5.65, 3.349, 10.935], [9.477, 5.609, 3.493], [6.824, 7.841, 0.653], [8.356, 8.012, 2.914], [10.568, 3.727, 1.74], [1.524, 8.936, 5.901], [5.832, 6.272, 3.497], [4.275, 5.785, 1.047], [0.85, 8.505, 11.034], [9.97, 10.926, 6.164], [7.119, 7.692, 9.196], [2.369, 5.761, 6.697], [5.275, 3.276, 4.804], [0.166, 0.234, 9.314], [7.682, 10.069, 5.026], [10.209, 0.81, 1.095], [5.199, 10.182, 6.947], [4.466, 4.067, 8.358], [1.631, 5.502, 1.311], [1.303, 3.716, 3.928]], "Si": [[7.879, 7.405, 10.627], [8.835, 9.781, 6.09], [3.02, 4.761, 0.902]]}}, "structure_relaxed_by_dft": {"cubic_cell_side_angstrom": 11.044, "positions_angstrom": {"Hf": [[9.302, 2.293, 2.21], [2.764, 7.893, 10.022], [3.335, 3.174, 3.895], [5.685, 9.291, 5.194], [6.589, 1.954, 0.964], [4.109, 7.114, 2.695], [9.661, 1.193, 10.101], [3.099, 9.515, 7.318], [0.945, 4.211, 5.906], [6.526, 1.794, 4.011], [0.345, 5.122, 2.885], [9.884, 7.565, 3.857], [4.159, 2.25, 9.961], [0.994, 1.744, 8.162], [9.474, 1.966, 5.954], [8.01, 7.253, 7.331], [2.154, 7.265, 5.28], [2.651, 4.837, 8.498], [1.26, 8.76, 1.845]], "La": [[7.405, 5.751, 2.268], [1.36, 1.794, 1.055], [4.182, 10.831, 2.195], [5.127, 5.574, 5.838], [0.935, 0.031, 4.628], [4.419, 1.687, 6.674], [9.369, 4.358, 8.328], [10.831, 6.162, 10.929], [10.535, 9.069, 8.906], [6.228, 10.17, 9.191], [8.325, 9.805, 1.527], [5.79, 5.331, 9.61]], "O": [[10.029, 1.755, 3.97], [7.52, 3.281, 2.571], [2.333, 8.005, 3.388], [3.937, 6.494, 9.116], [8.13, 5.73, 10.724], [1.748, 10.676, 2.124], [0.457, 6.141, 4.788], [1.71, 8.553, 8.412], [2.805, 2.541, 8.528], [0.776, 3.971, 7.967], [6.554, 7.574, 5.99], [9.719, 6.693, 8.315], [8.582, 10.571, 10.132], [3.952, 8.025, 5.967], [2.404, 0.344, 7.177], [9.392, 8.189, 5.795], [4.011, 9.294, 9.21], [9.871, 3.975, 6.109], [5.177, 1.958, 2.402], [1.542, 6.132, 9.648], [5.358, 0.247, 4.467], [3.318, 1.027, 0.142], [0.548, 2.011, 6.187], [2.855, 3.409, 5.88], [7.73, 0.83, 2.517], [3.155, 4.119, 10.48], [2.841, 1.298, 3.897], [11.022, 7.065, 2.118], [7.32, 5.375, 7.57], [3.056, 3.458, 1.891], [10.709, 9.325, 3.215], [7.512, 1.962, 5.74], [6.11, 0.083, 0.458], [8.402, 2.426, 0.098], [4.99, 8.85, 3.329], [3.292, 5.781, 4.116], [9.287, 8.065, 10.824], [8.196, 9.427, 7.562], [0.321, 2.455, 10.116], [3.238, 8.31, 1.026], [5.374, 1.258, 8.767], [9.543, 1.987, 8.107], [5.681, 3.272, 10.821], [9.439, 5.551, 3.38], [6.813, 7.861, 0.659], [8.239, 7.937, 2.952], [10.613, 3.751, 1.627], [1.571, 9.12, 5.809], [5.731, 6.226, 3.594], [4.433, 5.722, 1.136], [0.862, 8.409, 10.925], [9.886, 10.881, 6.078], [7.099, 7.639, 9.148], [2.252, 5.783, 6.719], [5.221, 3.239, 4.776], [0.207, 0.136, 9.137], [7.593, 9.994, 4.983], [10.193, 0.797, 1.095], [5.034, 10.251, 6.884], [4.631, 4.23, 7.968], [1.779, 5.561, 1.338], [1.248, 3.687, 3.918]], "Si": [[7.852, 7.356, 10.587], [8.757, 9.726, 6.041], [3.14, 4.753, 0.937]]}}, "run_times": ["melt and quench on the learned potential PET-MAD-S 1.6 (with VASP's single points, to correct its pressure), 6 runs (96 to 104 atoms): 6,427 to 9,553 s each on 4 vCPUs (AMD EPYC).", "r²SCAN+rVV10 relaxation in VASP, 6 runs (96 to 104 atoms): 455 to 2,980 s each on 16 vCPUs (AMD EPYC).", "r²SCAN response to a field in VASP, 4 runs (96 to 104 atoms): 1,336 to 5,346 s each on 16 vCPUs (AMD EPYC, Intel Xeon).", "r²SCAN+rVV10 force constants in VASP, 4 runs (96 to 104 atoms): 1,052 to 1,896 s each on 16 vCPUs (AMD EPYC, Intel Xeon).", "r²SCAN+rVV10 elastic constants in VASP, 6 runs (96 to 104 atoms): 1,514 to 2,636 s each on 16 vCPUs (AMD EPYC, Intel Xeon).", "HSE06 levels in VASP, 4 runs (96 to 104 atoms): 315 to 483 s each on 16 vCPUs (AMD EPYC).", "r²SCAN optical spectrum in VASP, 4 runs (96 to 104 atoms): 986 to 1,179 s each on 16 vCPUs (AMD EPYC)."]}